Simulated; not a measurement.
{"formula": "Y2NiAuGa4", "space_group": "Amm2", "property": "Bader charges", "method": {"name": "r²SCAN, with Bader's analysis of the density", "program": "our DFT code", "known_error": "In our tests on over 100 crystals, our DFT code's and VASP's mean charges of an element differed by 0.01 e in the median, and by about 0.3 e at most, in perchlorates, where our DFT code's match a calculation with all the electrons."}, "notes": ["Sites are numbered by element in the order of the structure's list, and are given only where an element's atoms differ by 0.05 e or more.", "A Bader charge is not an oxidation state: in a salt it's usually smaller, and in an alloy it also counts how the atoms share the space.", "Our own script averages the atoms' charges, and gives any maximum of the density on a bond between two like atoms of a non-metal or metalloid to those atoms.", "Electrons between the atoms, as in an electride, count as an atom's unless the density has a maximum there.", "The values leave out spin–orbit coupling."], "values": {"mean_charges_e": {"Y": 1.65, "Ni": -0.77, "Au": -1.48, "Ga": -0.26}, "charges_of_unlike_sites_e": {"Ga1": -0.32, "Ga2": -0.2}, "mean_basin_volumes_Å3": {"Y": 15.3, "Ni": 16.9, "Au": 24.3, "Ga": 18.1}}, "structure": {"cell": {"a": 6.584, "b": 4.337, "c": 10.095}, "sites": [["Y", "2a", 0, 0, 0], ["Y", "2b", 0.5, 0, 0.1684], ["Ni", "2a", 0, 0, 0.2859], ["Au", "2b", 0.5, 0, 0.8786], ["Ga", "4c", 0.1879, 0, 0.7103], ["Ga", "4c", 0.2912, 0, 0.4501]], "relaxed_in": "r²SCAN", "starting_structure": "a calculated one from the Open Quantum Materials Database"}, "ground_state": {"method": "r²SCAN", "program": "our DFT code", "energy_above_hull_meV_per_atom": 49, "magnetic_order": "none"}, "run_times": {"this_property": ["Our DFT code, r²SCAN single point with Bader charges (8 atoms, 600 k-points): 59 s on 4 vCPUs (AMD EPYC)."]}}